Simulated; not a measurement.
{"formula": "Sr2MgReO6", "space_group": "I4/m", "property": "surface energy and work function", "of": {"face": "(0 0 1)", "termination": "half a plane of Sr2O2, with MgReO4 at 1.95 Å beneath it as cut"}, "method": {"name": "r²SCAN on a slab", "program": "dft", "known_error": "In our r²SCAN tests on four faces of Fe and Ni, work functions were 0.25 to 1.0 eV too low, and Fe's mean surface energy matched measurement; other magnets' are untested."}, "notes": ["The slab was started in the crystal's magnetic order, and no other was tried at the face.", "The surface stress is rough: in our test on one face of a metal, it went from 0.8 to 1.9 N/m with the mesh and the thickness.", "The moments are sizes, for each element's outermost atoms, however deep those lie. Each is within a sphere whose radius is about 0.4 of its atom's shortest bond, so a change in that bond at the face changes the value by that alone.", "The cut leaves half of one plane on each side, and a face that ends in a whole plane can have very different values.", "The cut breaks 38.9 Sr–O (2.64 to 2.96 Å) and 6.5 Mg–O (2.05 Å) bonds per nm², for the two new faces together.", "The slab is bare and stoichiometric. A learned potential (PET-OMat) chose its cut and starting positions, from which r²SCAN relaxed it. A reconstruction may have been missed, and no other thickness was tried.", "The values leave out spin–orbit coupling.", "The remaining notes are on the crystal's structure and ground state.", "Without a U, r²SCAN can turn an insulating oxide or halide with moments into a metal.", "The magnetic orders were compared without spin–orbit coupling, which is strong on Re, and can change which is lowest.", "r²SCAN can give a metal moments that are too large, or that the real one lacks, and can choose the wrong order."], "caution": "The crystal's structure or ground state is in some doubt; see the notes after the results.", "structure": {"cell": {"a": 5.555, "c": 7.934}, "sites": [["Sr", "4d", 0, 0.5, 0.25], ["Mg", "2a", 0, 0, 0], ["Re", "2b", 0, 0, 0.5], ["O", "4e", 0, 0, 0.2583], ["O", "8h", 0.2299, 0.2874, 0]], "relaxed_in": "r²SCAN", "starting_structure": "a calculated one from the Materials Project", "slab": {"atoms": 30, "thickness_A": 11.9, "surface_cell": {"a": 5.55, "b": 5.55, "gamma": 90.0}}}, "values": {"surface_energy_J_per_m2": 1.42, "work_function_eV": 1.66, "tensile_surface_stress_averaged_over_directions_N_per_m": 0.5, "outer_atoms_move_out_from_slab_middle_A": {"O": 0.02, "Sr": -0.38}, "moment_within_spheres_of_topmost_atoms_μB": {"Re": 0.38}, "their_moment_within_spheres_in_the_crystal_μB": {"Re": 0.47}}, "ground_state": {"method": "r²SCAN", "program": "dft", "energy_above_hull_meV_per_atom": 0, "magnetic_order": "ferromagnetic"}, "notes_on_the_results": {"notes": ["Another cut of this face gives 1.32 J/m², as the mean of its two sides.", "The remaining notes are on the crystal's structure and ground state.", "The Re ions lie on a symmetry axis and, by a rough count from the net moment, may have their d level partly filled. Uniform strains that split it led to no clearly lower state, but no run started from a Jahn–Teller distortion that alternates from ion to ion. So r²SCAN could have missed a gap that needs such a distortion, or an order of the orbitals or charges."]}, "run_times": {"this_property": ["The learned potential PET-OMat, first guess at the structure, which DFT may not use (10 atoms): 8 s on 4 vCPUs (Intel Xeon).", "The learned potential PET-OMat, screening and relaxations of candidate slabs, 3 runs (at most 96 atoms): from 57 s (1 face) to 4.2 min (12 faces) on 16 vCPUs (AMD EPYC), summing to 8.6 min.", "r²SCAN relaxation in a fixed cell, 5 runs (spin-polarised, cell with vacuum): from 59 s (30 atoms, 49 k-points, 7 steps) to 4.0 min (60 atoms, 28 k-points, 10 steps) on 16 vCPUs (AMD EPYC), summing to 9.7 min.", "r²SCAN single point, 9 runs (spin-polarised): from 52 s (30 atoms, 100 k-points, cell with vacuum) to 5.2 min (60 atoms, 60 k-points, cell with vacuum) on 16 vCPUs (AMD EPYC), summing to 17 min.", "Together these used 9.5 vCPU-hours.", "These runs were for 5 cuts of its faces together."]}}